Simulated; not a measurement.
{"formula": "Hf2Rh3Sn2", "space_group": "R3m", "property": "relaxed structure and formation energy", "method": {"name": "r²SCAN", "program": "dft", "known_error": "On alloys and other crystals with few anions or none in our tests, it missed measured formation enthalpies by 0.05 eV per atom and volumes by 1.5% on average. Its competing phases and elements may have used one too. Put on one zero, their energies agreed within 0.13 meV per atom in nine of ten, but about one magnetic run in fifty ended in another state."}, "notes": ["A learned potential took the relaxation's first steps, and DFT finished it. No distortion of lower symmetry was looked for, except any that an order of spins or orbitals brings, so the crystal may be unstable against one.", "The values with spin–orbit coupling rest on a further run, with no atom moved and the spins started along c. All the others leave it out.", "The hull is built from a list of measured and predicted phases of these elements, in the same method. Most of those were relaxed by a learned potential and then loosely by DFT, which in a few left the potential's cell as it was.", "In our tests the cohesive energies of 22 transition metals missed by 0.4 eV per atom on average, and a compound carries its elements' errors in proportion.", "The states at the Fermi level are averaged over about 0.1 eV.", "A label such as Hf1 counts that element's sites, in the structure's order.", "The formation energy is relative to hcp Hf, fcc Rh and grey Sn.", "Our list of phases has no other structure of this formula, so none was compared.", "r²SCAN puts grey tin, the reference for Sn, about 0.1 eV per atom too far below white tin, the metal (against the real difference in Mehl et al., arXiv:2010.07168). So a metal's formation energy can be about 0.1 eV too high for each Sn atom, as our fit to measured intermetallics also finds, with a wide scatter. That changes its energy above the hull only where elemental Sn is a competing phase.", "The magnetic orders were compared without spin–orbit coupling, which is strong on Rh, and can change which is lowest.", "r²SCAN can give a metal moments that are too large, or that the real one lacks, and can choose the wrong order."], "values": {"formation_energy_eV_per_atom": -0.844, "energy_above_hull_meV_per_atom": 0, "cohesive_energy_eV_per_atom": 5.92, "band_gap_eV": 0.0, "states_at_fermi_level_per_eV_per_atom": 0.46, "unenhanced_sommerfeld_coefficient_mJ_per_K2_per_mol_of_atoms": 1.08, "density_g_per_cm3": 11.64, "volume_Å3_per_atom": 18.41, "magnetic_order": "ferromagnetic", "kind_of_order_is_decided_in_this_method": true, "net_moment_μB_per_formula_unit": 0.99, "formation_energy_with_spin_orbit_eV_per_atom": -0.843, "band_gap_with_spin_orbit_eV": 0.0, "states_at_fermi_level_with_spin_orbit_per_eV_per_atom": 0.48, "dimensions_of_bonding": 3, "is_polar": true, "nearest_neighbours_Å": {"Hf–Rh": 2.71, "Rh–Sn": 2.72}, "neighbours": {"Hf1": "5 Rh (1 at 2.71, 3 at 2.79 and 1 at 2.80 Å) and 6 Sn (3 at 3.11 and 3 at 3.17 Å)", "Hf2": "7 Rh (3 at 2.72 and 4 at 2.79 Å) and 6 Sn (3 at 3.17 and 3 at 3.28 Å)", "Rh1": "4 Hf (1 at 2.71 and 3 at 2.72 Å), 4 Sn (3 at 2.79 and 1 at 2.81 Å) and 3 Rh at 3.17 Å", "Rh2": "4 Sn at 2.72 Å, 4 Hf at 2.79 Å and 3 Rh at 3.15 Å", "Rh3": "4 Sn (3 at 2.78 and 1 at 2.83 Å), 4 Hf (3 at 2.79 and 1 at 2.80 Å) and 6 Rh (3 at 3.15 and 3 at 3.17 Å)", "Sn1": "7 Rh (3 at 2.72, 3 at 2.78 and 1 at 2.81 Å) and 6 Hf (3 at 3.17 and 3 at 3.28 Å)", "Sn2": "5 Rh (1 at 2.72, 3 at 2.79 and 1 at 2.83 Å) and 6 Hf (3 at 3.11 and 3 at 3.17 Å)"}, "lowest_mixture_of_other_formulas": [{"formula": "Rh2HfSn", "space_group": "I4/mmm", "share_of_atoms": 0.571, "formation_energy_eV_per_atom": -0.838, "structure_is_from": "OQMD"}, {"formula": "HfRhSn", "space_group": "P-62c", "share_of_atoms": 0.429, "formation_energy_eV_per_atom": -0.773, "structure_is_from": "the Materials Project"}], "energy_above_that_mixture_meV_per_atom": -34}, "structure": {"cell": {"a": 4.506, "c": 21.994}, "sites": [["Hf", "3a", 0, 0, 0], ["Hf", "3a", 0, 0, 0.4932], ["Rh", "3a", 0, 0, 0.1234], ["Rh", "3a", 0, 0, 0.6202], ["Rh", "3a", 0, 0, 0.8726], ["Sn", "3a", 0, 0, 0.2511], ["Sn", "3a", 0, 0, 0.7438]], "relaxed_in": "r²SCAN", "before_relaxation": {"source": "a guess, made by putting other elements into another crystal's structure, and relaxing or resizing it with learned potentials", "space_group": "R3m", "cell": {"a": 4.508, "c": 21.894}, "sites": [["Hf", "3a", 0, 0, 0], ["Hf", "3a", 0, 0, 0.491], ["Rh", "3a", 0, 0, 0.1237], ["Rh", "3a", 0, 0, 0.6175], ["Rh", "3a", 0, 0, 0.8719], ["Sn", "3a", 0, 0, 0.2511], ["Sn", "3a", 0, 0, 0.7423]]}}, "notes_on_the_results": {"notes": ["The relaxed crystal is itself among the listed phases, one built by analogy with a form of Ti₂Co₃Sn₂."]}, "run_times": {"relaxation_and_ground_state": ["The learned potential PET-MAD, first guess at the structure, which DFT may not use (7 atoms): 16 s on 4 vCPUs (AMD EPYC).", "r²SCAN single point, 10 runs: from 16 s (7 atoms, 256 k-points, light settings) to 54 s (14 atoms, 128 k-points, spin-polarised, light settings) on 4 vCPUs (AMD EPYC), summing to 4.9 min.", "r²SCAN single point, 2 runs (spin-polarised): 16 s (7 atoms, 864 k-points) and 27 s (14 atoms, 432 k-points) on 16 vCPUs (AMD EPYC).", "r²SCAN relaxation (7 atoms, 320 k-points, spin-polarised, 6 steps): 18 s on 16 vCPUs (AMD EPYC).", "r²SCAN single point, 8 runs (14 atoms, 128 k-points, spin-polarised, light settings): 54 to 82 s each on 16 vCPUs (AMD EPYC), summing to 8.5 min.", "r²SCAN single point with band energies, 2 runs (7 atoms, 864 k-points, spin-polarised): 23 s (bands at 14 k-points) and 27 s (bands at 180 k-points) on 16 vCPUs (AMD EPYC).", "r²SCAN single point with density of states (7 atoms, 196 k-points, 1,568-point k-mesh for the density of states, spin-polarised): 18 s on 16 vCPUs (AMD EPYC).", "r²SCAN+SOC single point with density of states (7 atoms, 196 k-points, 1,568-point k-mesh for the density of states): 2.2 min on 16 vCPUs (AMD EPYC).", "Together these used 3.8 vCPU-hours."]}}